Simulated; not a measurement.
{"formula": "Ta5Si1.5Ga1.5", "space_group": "I4/mcm", "property": "random alloy", "of": {"alloy": "Ta5(Si1-xGax)3", "x": 0.5}, "method": {"name": "r²SCAN on a special quasirandom cell of 64 atoms, at 0 K and without the entropy of mixing", "program": "The DFT code, and icet 4.0 for the arrangement", "known_error": "We have no test on such alloys, and in our tests on eight alloys of two metals, the mixing energy missed the measured or fitted one by 17 meV per atom on average, and by 48 in Cu–Au."}, "notes": ["Neither end member was found to have moments, and the cell was calculated without spin.", "The distances are means over each shared site's 9 or 10 nearest atoms.", "Si is spread evenly over 2 kinds of site, though real atoms may prefer one."], "values": {"mixing_energy_meV_per_atom": -28.1, "interaction_parameter_eV_per_shared_site": -0.3, "formation_energy_eV_per_atom": -0.525, "density_g_per_cm3": 13.46, "volume_Å3_per_atom": 16.21, "volume_above_vegards_law_percent": 0.1, "mean_nearest_neighbour_distances_Å": {"Ta–Si": 2.68, "Ta–Ga": 2.71, "Si–Si": 2.42, "Si–Ga": 2.44, "Ga–Ga": 2.46}}, "structure": {"cell": {"a": 6.594, "c": 11.933}, "sites": [["Ta", "4c", 0, 0, 0], ["Ta", "16l", 0.1646, 0.6646, 0.1512], [{"Si": 0.5, "Ga": 0.5}, "4a", 0, 0, 0.25], [{"Si": 0.5, "Ga": 0.5}, "8h", 0.3691, 0.8691, 0]], "relaxed_in": "r²SCAN", "starting_structure": "one between the relaxed Ta5Si3 and Ta5Ga3, both begun in the structure of Ta5Si3, which is a measured one from the Crystallography Open Database"}, "ground_state": {"method": "r²SCAN", "program": "dft", "energy_above_hull_meV_per_atom": 11}, "notes_on_the_results": {"notes": ["Among measured and predicted phases the hull is of Ta5GaSi2 (I4/mcm), Ta3Ga2 (P4/mbm) and Ta2Ga (I4/mcm), and lies 39 meV per atom below the end members in this structure, from which the mixing energy is taken.", "The mixing energy takes the end members on their usual meshes, and would be −28.3 meV per atom with them on the cell's own k-points. In our tests on small cells of metals, the k-points left errors of up to 4 meV per atom in the mixing energy.", "The structure is the supercell's average, in Ta5Si3's symmetry, and the atoms lie up to 0.06 Å from its sites. A learned potential took the relaxation's first steps, and DFT finished it.", "The formation energy is relative to bcc Ta, diamond Si and α-Ga."]}, "run_times": {"this_property": ["r²SCAN single point, 4 runs (16 atoms): from 9 s (36 k-points, spin-polarised) to 16 s (147 k-points, spin-polarised, light settings) on 4 vCPUs (AMD EPYC), summing to 50 s.", "r²SCAN single point (16 atoms, 432 k-points): 8 s on 16 vCPUs (AMD EPYC).", "r²SCAN relaxation, 2 runs (16 atoms): 9 s (144 k-points, 5 steps) and 10 s (432 k-points, 3 steps) on 16 vCPUs (AMD EPYC).", "r²SCAN single point with band energies (16 atoms, 200 k-points, bands at 90 k-points): 10 s on 16 vCPUs (AMD EPYC).", "r²SCAN single point with density of states (16 atoms, 75 k-points, 600-point k-mesh for the density of states): 9 s on 16 vCPUs (AMD EPYC).", "r²SCAN+SOC single point with density of states (16 atoms, 75 k-points, 600-point k-mesh for the density of states): 17 s on 16 vCPUs (AMD EPYC).", "The learned potential PET-MAD, first guess at the structure, which DFT may not use (16 atoms): 10 s on 4 vCPUs (AMD EPYC).", "r²SCAN single point, 6 runs (16 atoms): from 9 s (147 k-points, light settings) to 50 s (384 k-points) on 4 vCPUs (AMD EPYC), summing to 2.5 min.", "r²SCAN single point, 2 runs: 12 s (16 atoms, 432 k-points) and 3.1 min (64 atoms, 96 k-points) on 16 vCPUs (AMD EPYC).", "r²SCAN relaxation, 2 runs (5 steps): 11 s (16 atoms, 144 k-points) and 2.3 min (64 atoms, 36 k-points) on 16 vCPUs (AMD EPYC).", "r²SCAN single point with band energies (16 atoms, 200 k-points, bands at 90 k-points): 16 s on 16 vCPUs (AMD EPYC).", "The learned potential PET-MAD, relaxations of the shaken end members, with the choice of their supercell (64 atoms): 37 s on 4 vCPUs (AMD EPYC).", "icet and the learned potential PET-MAD, search for a special quasirandom structure, and its relaxation to start DFT from (64 atoms): 38 s on 4 vCPUs (AMD EPYC).", "Together these used 2.2 vCPU-hours.", "Of these, the runs added for a random alloy's supercell (methods run: r²SCAN, a learned potential) used 2.1 vCPU-hours.", "A calculation may also rest on runs that weren't added for it.", "Its runs, timed or not, include those on its pure end members."]}}